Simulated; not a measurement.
{"formula": "SrY2S4", "space_group": "Cmcm", "property": "band gap under pressure", "method": {"name": "r²SCAN+rVV10, from cells of slightly less and more volume with the shape and atoms relaxed, at 0 K", "program": "dft", "known_error": "In our tests of r²SCAN on nine mostly stiff crystals without moments, the gap's dE/d ln V was on average 1.0 eV from the measured one and its dE/dP 7 meV per GPa, though a soft crystal's error per GPa can be many times that."}, "notes": ["The remaining notes are on the crystal's structure and ground state.", "The gap in r²SCAN+rVV10 is typically 20 to 30% too narrow, by our tests."], "caution": "Some of these results are doubtful; see the notes after them.", "structure": {"cell": {"a": 3.956, "b": 12.995, "c": 13.351}, "sites": [["Sr", "4c", 0, 0.1124, 0.25], ["Y", "8f", 0, 0.3657, 0.0692], ["S", "4a", 0, 0, 0], ["S", "4c", 0, 0.4491, 0.25], ["S", "8f", 0, 0.2701, 0.615]], "relaxed_in": "r²SCAN+rVV10", "starting_structure": "a calculated one from the Alexandria database"}, "values": {"gap_slope_with_pressure_meV_per_GPa": -45.3, "gap_slope_with_log_volume_eV": 3.14, "least_direct_gap_slope_with_log_volume_eV": null, "hydrostatic_bulk_modulus_GPa": 69.2}, "ground_state": {"method": "r²SCAN+rVV10", "program": "dft", "energy_above_hull_meV_per_atom": 15, "band_gap_eV": 1.68, "magnetic_order": "none"}, "notes_on_the_results": {"notes": ["With 2% less and more volume (steps of 0.02 in ln V), and the shape and atoms relaxed, the pressure changes by +1.44 and −1.33 GPa, which is a bulk modulus of 69.2 GPa. Each 1% of volume changes a by 0.30%, b by 0.32% and c by 0.38%.", "The r²SCAN+rVV10 gap changes by −64 meV when squeezed and by +61 meV when stretched, so dE/d ln V is 3.14 eV and dE/dP is −45.3 meV per GPa.", "The least direct gap changes by −56 meV when squeezed and by +42 meV when stretched. Those make no single slope. The squeezed side alone gives a dE/d ln V of 2.79 eV and the stretched side 2.09, and neither counts as a result.", "The remaining notes are on the crystal's structure and ground state.", "The crystal lies 15 meV per atom above another structure of this formula, one from the Materials Project in space group Pnma."]}, "run_times": {"this_property": ["r²SCAN+rVV10 relaxation in a fixed cell, 6 runs (14 atoms, 180 k-points): from 10 s (1 step) to 21 s (4 steps) on 16 vCPUs (AMD EPYC), summing to 94 s.", "r²SCAN+rVV10 single point with band energies, 3 runs (14 atoms, bands at 32 k-points): from 7 s (40 k-points) to 7 s (24 k-points) on 16 vCPUs (AMD EPYC), summing to 21 s.", "Together these used 31 vCPU-minutes."]}}